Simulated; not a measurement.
{"formula": "K2BaOsO4", "space_group": "I-4m2", "property": "effective masses", "method": {"name": "r²SCAN without spin–orbit coupling or phonons, as the bare bands' conductivity masses, averaged over each edge's carriers at 300 K", "program": "The DFT code and BoltzTraP2 26.3.1", "known_error": "We have no test on magnets or on bands as narrow as its holes', whose masses depend strongly on the functional, and whose real carriers often hop as small polarons."}, "notes": ["A carrier's mass is the harmonic mean over directions.", "The distance to the next band is the least at one k-point, among the states within 0.1 eV of the edge.", "A density-of-states mass is that of one band with both spins which would hold as many carriers.", "Spin–orbit coupling on its heavy atoms can change the masses markedly.", "The moments are held in their order, which a real crystal may have lost at 300 K. Another order, even of nearly the same energy, can halve or double a heavy mass.", "Coordinates of k are in the reciprocal axes of the conventional cell.", "The remaining notes are on the crystal's structure and ground state.", "The magnetic orders were compared without spin–orbit coupling, which is strong on Os, and can change which is lowest.", "r²SCAN can choose the wrong magnetic order, or give one to a crystal that really has none."], "caution": "Some of these results are doubtful; see the notes after them.", "structure": {"cell": {"a": 6.285, "c": 7.133}, "sites": [["K", "2a", 0, 0, 0], ["K", "2c", 0, 0.5, 0.25], ["Ba", "2b", 0, 0, 0.5], ["Os", "2d", 0, 0.5, 0.75], ["O", "8h", 0.2879, 0.7879, 0.25]], "relaxed_in": "r²SCAN", "starting_structure": "a calculated one from the Alexandria database"}, "values": {"electron_mass_mₑ": 1.3, "electron_masses_by_direction_mₑ": {"in the ab plane": 1.1, "along c": 2.1}, "electron_density_of_states_mass_mₑ": 0.83, "effective_density_of_conduction_states_at_300_K_per_cm3": 1.9e+19, "conduction_bottom_at": "zone-boundary point k = (0, 0, 1)", "distance_to_the_next_conduction_band_of_its_spin_eV": 3.29, "distance_to_the_conduction_bottom_of_the_other_spin_eV": 0.58, "hole_mass_mₑ": 14, "hole_masses_by_direction_mₑ": {"in the ab plane": 12, "along c": 20}, "hole_density_of_states_mass_mₑ": 14, "effective_density_of_valence_states_at_300_K_per_cm3": 1.3e+21, "valence_top_at": "near k = (0.27, 0.27, 0.01)", "distance_to_the_next_valence_band_of_its_spin_eV": 0.0, "distance_to_the_valence_top_of_the_other_spin_eV": 1.36}, "ground_state": {"method": "r²SCAN", "program": "dft", "energy_above_hull_meV_per_atom": 5, "magnetic_order": "ferromagnetic"}, "notes_on_the_results": {"notes": ["The gap of these bands, 0.40 eV, is well under HSE06's, 1.59, but HSE06 can overstate the gaps of such compounds, so either may be the nearer.", "The real crystal may be a metal, without these band edges.", "The remaining notes are on the crystal's structure and ground state.", "Without a U, the gap in r²SCAN of a compound with moments on an open d shell can be several times too narrow."]}, "run_times": {"this_property": ["r²SCAN single point with band energies, 2 runs (8 atoms, 432 k-points, spin-polarised): 23 s (bands at 1 k-point) and 34 s (bands at 46 k-points) on 4 vCPUs (Intel Xeon).", "r²SCAN single point with band energies, 4 runs (8 atoms, 432 k-points, spin-polarised): from 21 s (bands at 114 k-points) to 65 s (bands at 320 k-points) on 16 vCPUs (Intel Xeon), summing to 2.4 min.", "BoltzTraP2, band interpolation and Boltzmann transport (8 atoms, 3 bands, 330 irreducible k-points): 5 s on 4 vCPUs (Intel Xeon).", "Together these used 42 vCPU-minutes."]}}